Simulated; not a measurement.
{"formula": "YPdScSe3", "space_group": "Cmcm", "property": "Bader charges", "method": {"name": "r²SCAN, with Bader's analysis of the density", "program": "our DFT code", "known_error": "In our tests on over 100 crystals, our DFT code's and VASP's mean charges of an element differed by 0.01 e in the median, and by about 0.3 e at most, in perchlorates, where our DFT code's match a calculation with all the electrons."}, "notes": ["A Bader charge is not an oxidation state: in a salt it's usually smaller, and in an alloy it also counts how the atoms share the space.", "Our own script averages the atoms' charges, and gives any maximum of the density on a bond between two like atoms of a non-metal or metalloid to those atoms."], "caution": "The crystal's structure or ground state is in some doubt; see the notes after the results.", "structure": {"cell": {"a": 3.865, "b": 13.064, "c": 10.003}, "sites": [["Y", "4c", 0, 0.2356, 0.25], ["Pd", "4c", 0, 0.5293, 0.25], ["Sc", "4a", 0, 0, 0], ["Se", "4c", 0, 0.8983, 0.25], ["Se", "8f", 0, 0.3527, 0.5538]], "relaxed_in": "r²SCAN", "starting_structure": "a calculated one from the Open Quantum Materials Database"}, "values": {"mean_charges_e": {"Y": 1.93, "Pd": -0.3, "Sc": 1.77, "Se": -1.13}, "mean_basin_volumes_Å3": {"Y": 15.3, "Pd": 19.5, "Sc": 11.0, "Se": 26.8}}, "ground_state": {"method": "r²SCAN", "program": "our DFT code", "energy_above_hull_meV_per_atom": 106, "magnetic_order": "none"}, "notes_on_the_results": {"notes": ["The remaining notes are on the crystal's structure and ground state.", "In r²SCAN, a gap as narrow as this crystal's is often half the real one, or less."]}, "run_times": {"this_property": ["Our DFT code, r²SCAN single point with Bader charges (12 atoms, 160 k-points): 35 s on 4 vCPUs (Intel Xeon)."]}}